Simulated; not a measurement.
{"formula": "Sr2Pd3O8", "space_group": "R-3m", "property": "dielectric response", "method": {"name": "r²SCAN perturbation theory, at 0 K", "program": "dft", "known_error": "In our tests against measurements, in r²SCAN, electronic permittivities over 5, in transition metals' compounds, were typically 16% too high (12 crystals), and static ones under 20 in those compounds were 13% off (10, mostly measured at room temperature)."}, "notes": ["In our tests on crystals that have gaps under 1.5 eV and no Pb or Bi, the electronic permittivity was up to 40% off.", "The indices and the reflectance, at normal incidence, hold well below the gap and above the vibrations, and the polarisability is by Clausius and Mossotti's relation. A single permittivity is a mean over directions, and the single index and the reflectance follow from the mean electronic permittivity. The principal indices are listed lowest first, and the birefringence is their spread.", "Tensors have x along a and y in the plane of a and b, and a Born tensor is that of the atom at its site's listed position, with a row for each direction of the field. An element's sites are numbered in the structure's order.", "The listed frequencies are harmonic, at Γ and transverse, with each degenerate set given once. Stability away from Γ wasn't calculated."], "caution": "Some of these results are doubtful; see the notes after them.", "structure": {"cell": {"a": 6.221, "c": 16.266}, "sites": [["Sr", "6c", 0, 0, 0.3543], ["Pd", "9d", 0.5, 0, 0.5], ["O", "6c", 0, 0, 0.1065], ["O", "18h", 0.1481, 0.8519, 0.2323]], "relaxed_in": "r²SCAN", "starting_structure": "a calculated one, made by putting other elements into a structure from the Materials Project or the Crystallography Open Database and relaxing it with the learned potential PET-OMat"}, "values": {"static_permittivity": 10.7, "electronic_permittivity": 6.13, "ionic_permittivity": 4.62, "refractive_index": 2.48, "principal_refractive_indices": [2.001, 2.681, 2.681], "birefringence": 0.68, "reflectance_below_the_gap": 0.18, "electronic_polarisability_Å3_per_formula_unit": 27.4, "static_permittivity_tensor": [[12.2, 0, 0], [0, 12.2, 0], [0, 0, 7.91]], "electronic_permittivity_tensor": [[7.19, 0, 0], [0, 7.19, 0], [0, 0, 4.0]], "born_charges_e": [{"site": "Sr", "mean": 2.65, "tensor": [[2.11, 0, 0], [0, 2.11, 0], [0, 0, 3.75]]}, {"site": "Pd", "mean": 3.31, "tensor": [[2.83, 0, 0], [0, 6.04, 1.32], [0, 0.77, 1.05]]}, {"site": "O1", "mean": -1.88, "tensor": [[-2.59, 0, 0], [0, -2.59, 0], [0, 0, -0.45]]}, {"site": "O2", "mean": -1.91, "tensor": [[-1.58, -0.82, -0.38], [-0.82, -2.53, 0.22], [-0.44, 0.26, -1.63]]}], "infrared_active_frequencies_cm-1": [150, 189, 202, 291, 339, 375, 431, 461, 480, 549, 592, 602], "permittivity_that_each_adds": [0.48, 0.98, 0.0, 0.26, 0.02, 0.02, 0.08, 0.17, 2.24, 0.0, 0.15, 0.23], "other_optical_frequencies_cm-1": [144, 162, 172, 270, 392, 430, 457, 468, 499, 513, 560, 609], "highest_polar_longitudinal_frequency_cm-1": 658}, "ground_state": {"method": "r²SCAN", "program": "dft", "energy_above_hull_meV_per_atom": 20, "magnetic_order": "none"}, "notes_on_the_results": {"notes": ["The k-mesh may be coarse for the vibrations. It wasn't refined further, since a small error in their forces would change the static permittivity by under 4%.", "The least direct gap is only 0.94 eV in r²SCAN, whose gaps are usually too narrow, so the electronic permittivity and the figures that grow with it may be too large. In our tests r²SCAN's ε∞ was 7% above measurement in GaAs, but 29% in Cu₂O, whose band edge has d states.", "Of the 4.62 that the ions add to the mean permittivity, 2.24 comes from the vibration at 480 cm⁻¹ (kinetic energy 79% O and 21% Pd), 0.98 from that at 189 cm⁻¹ (70% Sr and 23% Pd) and 0.48 from that at 150 cm⁻¹ (65% Sr and 28% Pd). The polar vibrations' mean frequency, weighted by what each adds and taken over inverse squares, is 268 cm⁻¹.", "The lowest optical vibration's kinetic energy is 97% Sr, and the highest one's 99% O.", "The structure's symmetry forbids piezoelectricity.", "The remaining notes are on the crystal's structure and ground state.", "The crystal lies 20 meV per atom above another structure of this formula, one from Alexandria in space group C2/m.", "In our tests on compounds of Rh, Ir, Pd, Pt or Au with oxygen or a halogen, so narrow a gap in r²SCAN was typically 45 to 65% narrower than HSE06's, which may itself be too wide."]}, "run_times": {"this_property": ["r²SCAN DFPT Γ-point phonons, permittivity and Born charges with their ground state (13 atoms, 5×5×5 k-mesh, further k-points of its own for the field's response): 45 s on 16 vCPUs (AMD EPYC)."]}}